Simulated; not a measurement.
{"formula": "Tl2Hg3Se4", "space_group": "C2/c", "property": "relaxed structure and ground state", "method": {"name": "r²SCAN+D4", "program": "dft", "in_general": "The crystal is relaxed with density functional theory in a plane-wave PAW code, using r²SCAN+D4, with spin. That is r²SCAN, a meta-GGA functional, with the D4 correction for dispersion forces. DFT starts from a learned potential's guess (PET-MAD or PET-OMat) where that lies near the starting structure, and from the starting structure too where the guess goes far. A few collinear magnetic orders are tried wherever a moment survives, and the relaxation keeps the starting symmetry unless such an order lowers it. All this is at 0 K, for perfectly ordered crystals, without zero-point energy, spin–orbit coupling or a Hubbard U. D4 adds an attraction between pairs of atoms, whose strength goes by their elements, their numbers of neighbours and their estimated charges, and a term for triples. For many elements the pairs' strength can change abruptly with the number of neighbours, which put steps of up to 40 meV per atom in the energies of their measured crystals as we scaled the cells. Such steps turned up with Be, Na, Mg, K, Ca, Cr, Mn, Fe, Co, Ni, Rb, Sr, Tc, Ru, Pd, In, Sn, Cs, Ba, Eu, Re, Os, Tl and Pb, though seldom with some of them. Smaller ones, of up to about 7 meV per atom, also turned up with some of the other elements, most often Mo and W.", "caveats": ["Spin–orbit coupling, which is left out, may narrow this gap. In our tests on 202 insulators with thallium, pooled over methods from PBE and r²SCAN to hybrids and G₀W₀, it took 0.15 eV off the gap in the median, and up to 1.0."]}, "notes": ["The dispersion term of r²SCAN+D4 can change abruptly with an atom's number of neighbours. As we scaled measured crystals' cells, this put steps of up to 13 meV per atom in the energies of some with Tl. We didn't check this crystal or its elements' references for such a step. One could make its cell and energy wrong."], "structure": {"cell": {"a": 12.123, "b": 6.966, "c": 13.449, "beta": 115.97}, "sites": [["Tl", "8f", 0.1703, 0.0857, 0.0499], ["Hg", "4e", 0, 0.1323, 0.25], ["Hg", "8f", 0.0562, 0.3816, 0.6522], ["Se", "8f", 0.0961, 0.3563, 0.431], ["Se", "8f", 0.1819, 0.1045, 0.7594]], "relaxed_in": "r²SCAN+D4", "starting_structure": "a measured one from the Crystallography Open Database", "before_relaxation": {"space_group": "C2/c", "cell": {"a": 11.977, "b": 6.926, "c": 13.203, "beta": 116.36}, "sites": [["Tl", "8f", 0.1648, 0.0865, 0.0456], ["Hg", "4e", 0, 0.1338, 0.25], ["Hg", "8f", 0.0625, 0.3835, 0.6529], ["Se", "8f", 0.0972, 0.3621, 0.4309], ["Se", "8f", 0.1828, 0.1018, 0.7631]]}}, "values": {"volume_Å3_per_atom": 28.36, "density_g_per_cm3": 8.63, "formation_energy_eV_per_atom": -0.341, "band_gap_eV": 1.42, "least_direct_gap_eV": 1.53, "magnetic_order": "none"}, "measured": ["Measured at an unlisted temperature: a = 11.977 Å, b = 6.926 Å, c = 13.203 Å and β = 116.36° (Johnsen et al., Chemistry of Materials, 2011; COD 4000818). The relaxed volume is 4.0% larger. In the measured cell, the relaxed fractional coordinates put every atom within 0.08 Å of its measured place."], "notes_on_the_results": {"notes": ["Relaxed Tl₂Hg₃Se₄: space group C2/c, 18 atoms in the primitive cell, 28.36 Å³ per atom, 8.63 g/cm³", "Neighbours: Tl has 4 Se at 3.06 to 3.40 Å, 1 Hg at 3.56 Å and 1 Tl at 3.61 Å [TlSe₄, all to one side, with angles of 68 to 157°; 1 more Se at 3.84 Å]. Hg1 has 4 Se (2 at 2.69 and 2 at 2.71 Å) [HgSe₄ tetrahedron, angles 105 to 115°]. Hg2 has 4 Se (2 at 2.49, 1 at 3.22 and 1 at 3.26 Å, the nearest two 167° apart), 1 Hg at 3.45 Å and 1 Tl at 3.56 Å [HgSe₄, with angles of 81 to 167°]. Se1 has 3 Hg (1 at 2.49, 1 at 2.69 and 1 at 3.22 Å, the nearest two 94° apart) and 2 Tl at 3.16 and 3.40 Å. Se2 has 3 Hg (1 at 2.49, 1 at 2.71 and 1 at 3.26 Å, the nearest two 100° apart) and 2 Tl at 3.06 and 3.23 Å.", "Formation energy: −0.341 eV per atom, from hcp Tl (space group P6_3/mmc), solid Hg (space group R-3m) and trigonal Se (space group P3_121).", "Magnetism: no moments survive from a start with parallel spins.", "Band gap (r²SCAN+D4): 1.42 eV, indirect, from a point near k = (0.67, 0.41, −0.22) to Γ. The least direct gap is 1.53 eV, at Γ. Spin–orbit coupling, which is left out, may narrow this gap. In our tests on 202 insulators with thallium, pooled over methods from PBE and r²SCAN to hybrids and G₀W₀, it took 0.15 eV off the gap in the median, and up to 1.0. Here k is in the reciprocal axes of the conventional cell."]}, "run_times": {"this_calculation": ["r²SCAN+D4 single point (18 atoms, 25 k-points, spin-polarised): 31 s on 4 vCPUs (AMD EPYC).", "r²SCAN+D4 relaxation, 2 runs (18 atoms): 27 s (81 k-points, 3 steps) and 28 s (25 k-points, 10 steps) on 16 vCPUs (AMD EPYC).", "r²SCAN+D4 single point with band energies, 2 runs (18 atoms, 24 k-points): 21 s (bands at 19 k-points) and 22 s (bands at 55 k-points) on 16 vCPUs.", "r²SCAN+D4 single point with band energies, 2 runs (18 atoms, 24 k-points, bands at 15 k-points): 20 to 26 s each on 4 vCPUs (AMD EPYC).", "Together these used 31 vCPU-minutes."]}}